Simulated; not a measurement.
{"formula": "EuIrIn4", "space_group": "Cmcm", "property": "altermagnetism and spin splitting", "method": {"name": "r²SCAN", "program": "dft", "known_error": "Its classing of a given order agreed with a second analysis for all 137 antiferromagnets in our tests, so it is as sure as the calculated order and structure."}, "notes": ["These values belong to the calculated collinear order, which may well not be the real one, and another order would have others.", "In the calculated order, spins are opposed in all of the Eu–Eu pairs at 4.49 Å and in none at 5.67 Å. The real crystal's pattern can be another.", "The values leave out spin–orbit coupling.", "The remaining notes are on the crystal's structure and ground state.", "A real form can lie above another if it is made at high pressure or temperature. DFT can also misrank two forms, as r²SCAN puts rutile above anatase, and hcp Co above bcc.", "r²SCAN puts Eu's filled 4f levels too high, which narrows the gap of a compound of divalent Eu or closes it, and its volume can be 5% too small.", "r²SCAN can choose the wrong magnetic order in a metal."], "caution": "The crystal's structure or ground state is in some doubt; see the notes after the results.", "values": {"is_altermagnet": false, "largest_spin_moment_within_a_sphere_μB": 6.83}, "structure": {"cell": {"a": 4.493, "b": 17.055, "c": 7.422}, "sites": [["Eu", "4c", 0, 0.3744, 0.25], ["Ir", "4c", 0, 0.7253, 0.25], ["In", "4a", 0, 0, 0], ["In", "4c", 0, 0.5693, 0.25], ["In", "8f", 0, 0.1853, 0.0483]], "relaxed_in": "r²SCAN", "starting_structure": "a measured one from the Crystallography Open Database"}, "ground_state": {"method": "r²SCAN", "program": "dft", "energy_above_hull_meV_per_atom": 12, "magnetic_order": "antiferromagnetic"}, "notes_on_the_results": {"notes": ["It isn't an altermagnet, since a translation takes one spin's atoms to the other's, which makes the two spins' bands the same at every k-point. None of the orders that were searched is one.", "The remaining notes are on the crystal's structure and ground state.", "Another structure of this formula, one built by analogy with a form of CaIrIn₄, in space group Pmma, lies 7 meV per atom below the crystal.", "Spin–orbit coupling takes the ground state's density of states at the Fermi level from 0.50 to 0.66 per eV per atom. So large a change may come from a sharp peak, and is then unreliable."]}}